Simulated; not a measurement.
{"material": "amorphous Hf₇₅Fe₂₅", "nominal_atomic_percent": {"Fe": 25.0, "Hf": 75.0}, "how_its_cells_were_made": "The learned potential PET-OMat-S 1.0 cooled 6 melts of about 100 atoms (starting temperature 2100 to 2700 K) at 17 to 21 K/ps, with its pressure corrected to DFT's, to 45% of their starting temperature, and then to 300 K in a few ps. VASP, in r²SCAN at one k-point, with collinear spin from a ferromagnetic start, then relaxed each glass's atoms and volume at 0 K. So fast a quench leaves more disorder than a real glass has, and the composition may really crystallise or unmix.", "cell": "Number 4 of 6. One cell's values scatter about the glass's.", "atoms_in_the_cell": {"Fe": 25, "Hf": 75}, "structure": {"method": "A learned potential's quench, relaxed in r²SCAN by VASP.", "cubic_cell_side_angstrom": 12.466, "positions_angstrom": {"Fe": [[7.13, 6.78, 7.34], [9.32, 6.27, 0.24], [11.93, 0.64, 2.23], [11.52, 7.61, 9.4], [1.26, 7.08, 3.18], [0.71, 4.14, 10.7], [0.15, 7.13, 11.89], [6.79, 1.65, 5.06], [0.16, 2.01, 7.18], [9.89, 5.12, 2.81], [4.83, 11.96, 8.04], [5.83, 9.92, 4.93], [2.6, 0.49, 4.73], [3.65, 0.92, 9.53], [4.79, 8.36, 1.22], [5.18, 6.21, 0.59], [10.53, 11.15, 12.15], [8.76, 10.23, 1.09], [6.08, 7.29, 9.89], [6.72, 3.18, 0.57], [1.33, 4.15, 0.47], [8.67, 10.72, 8.15], [4.7, 0.2, 5.67], [2.63, 11.99, 11.23], [9.83, 8.59, 4.62]], "Hf": [[3.99, 5.09, 10.83], [5.13, 2.23, 7.32], [8.01, 10.92, 3.61], [5.42, 2.47, 10.72], [9.63, 7.83, 2.33], [1.73, 4.56, 2.97], [7.17, 5.31, 11.36], [8.49, 3.08, 10.04], [6.38, 4.46, 5.51], [10.6, 7.8, 6.93], [10.29, 10.66, 5.82], [6.19, 10.72, 1.15], [10.92, 10.17, 9.17], [6.59, 8.29, 3.13], [9.26, 3.64, 0.58], [7.28, 8.1, 12.42], [7.18, 0.43, 9.12], [2.22, 3.39, 8.75], [12.39, 0.75, 4.82], [3.47, 10.22, 6.12], [5.18, 11.42, 10.85], [10.48, 0.46, 7.58], [3.84, 4.83, 6.58], [5.95, 9.57, 8.42], [4.54, 11.58, 3.43], [7.86, 8.91, 6.2], [11.42, 2.99, 2.84], [3.38, 8.66, 3.36], [0.07, 8.88, 4.69], [0.53, 11.17, 6.94], [9.28, 5.2, 7.87], [9.58, 0.62, 1.44], [0.32, 8.77, 1.55], [1.49, 6.43, 10.01], [2.39, 2.24, 11.58], [7.3, 5.51, 2.0], [6.7, 1.31, 2.58], [1.88, 1.54, 2.28], [10.93, 10.82, 2.8], [5.19, 7.51, 5.77], [7.06, 11.8, 6.35], [8.6, 6.27, 4.89], [11.78, 5.68, 1.25], [8.15, 2.54, 7.02], [7.39, 0.73, 12.05], [3.85, 7.25, 8.4], [4.4, 0.66, 0.75], [1.44, 3.35, 5.63], [0.98, 8.45, 7.84], [0.1, 5.44, 7.52], [11.44, 3.03, 9.06], [8.63, 7.78, 9.42], [2.81, 10.61, 9.02], [8.49, 3.38, 3.72], [11.69, 6.03, 4.41], [0.52, 0.42, 9.68], [4.07, 8.31, 11.14], [0.49, 11.91, 0.31], [10.42, 8.53, 11.9], [2.48, 6.58, 0.77], [10.76, 5.47, 10.65], [8.23, 10.51, 10.82], [4.41, 5.84, 3.38], [2.46, 0.81, 7.23], [11.89, 2.31, 12.24], [3.09, 10.31, 0.75], [4.23, 2.54, 4.23], [10.03, 0.5, 10.5], [1.51, 11.12, 3.36], [0.87, 9.39, 10.99], [9.41, 0.86, 4.52], [4.18, 3.7, 1.18], [6.23, 4.78, 8.58], [10.83, 3.49, 5.87], [2.14, 6.72, 5.41]]}}, "density": {"method": "The volume that VASP's r²SCAN gave after the learned potential's quench.", "known_error": "Against 31 measured amorphous metals it was 3% high on average, and its root-mean-square error in a change was 9%.", "g_per_cm3": 12.7}}